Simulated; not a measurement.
{"formula": "La2Pd3Zn", "space_group": "Fmmm", "property": "plasma frequency and Fermi velocity", "method": {"name": "r²SCAN", "program": "The DFT code and BoltzTraP2 26.3.1", "known_error": "In our tests on 28 metals, its plasma frequencies missed the measured ones by 13% in the median and were mostly too high, most of all in the magnets Fe and FeSn, at 1.7 and 2.6 times the measured."}, "notes": ["BoltzTraP2 interpolated the bands from 2357 irreducible k-points. The sums over the Fermi surface are at 300 K, without spin–orbit coupling. The plasma frequency is Drude's, unscreened. All electrons are taken to have one mean free path λ, which isn't calculated. Correlations that make electrons heavier are left out."], "structure": {"cell": {"a": 7.71, "b": 9.196, "c": 15.243}, "sites": [["La", "8f", 0.25, 0.25, 0.25], ["La", "8g", 0.2474, 0, 0], ["Pd", "8i", 0, 0, 0.167], ["Pd", "16m", 0, 0.236, 0.4117], ["Zn", "8i", 0, 0, 0.3309]], "relaxed_in": "r²SCAN", "starting_structure": "a calculated one from the Alexandria database"}, "values": {"plasma_frequency_eV": 3.53, "rms_fermi_velocity_1e5_m_per_s": 3.96, "resistivity_times_mean_free_path_1e-16_ohm_m2": 17.0, "lowest_plasma_frequency_eV": 3.0, "highest_plasma_frequency_eV": 3.89, "resistivity_times_mean_free_path_along_best_axis_1e-16_ohm_m2": 13.5, "resistivity_times_mean_free_path_along_worst_axis_1e-16_ohm_m2": 24.2}, "ground_state": {"method": "r²SCAN", "program": "dft", "energy_above_hull_meV_per_atom": 40, "magnetic_order": "none"}, "notes_on_the_results": {"notes": ["The plasma frequency is 3.89 eV along b, 3.64 along c and 3.00 along a, with a root mean square of 3.53. On their own k-mesh, these sums have 0.69 states per eV and atom at the Fermi level.", "The resistivity times λ is 13.5 × 10⁻¹⁶ Ω m² along b, 16.4 along c and 24.2 along a, with a harmonic mean of 17.0."]}, "run_times": {"this_property": ["r²SCAN single point with band energies, 11 runs (12 atoms, 189 k-points): from 11 s (bands at 56 k-points) to 78 s (bands at 320 k-points) on 16 vCPUs, summing to 6.9 min.", "BoltzTraP2, band interpolation and Boltzmann transport, 5 runs (12 atoms, 7 bands): from 3 s (56 irreducible k-points) to 29 s (2,357 irreducible k-points) on 4 vCPUs (Intel Xeon), summing to 44 s.", "Together these used 1.9 vCPU-hours."]}}